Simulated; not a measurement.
{"formula": "LaMnCuP2", "space_group": "I-4m2", "property": "plasma frequency and Fermi velocity", "method": {"name": "r²SCAN", "program": "The DFT code and BoltzTraP2 26.3.1", "known_error": "In our tests on 28 metals, its plasma frequencies missed the measured ones by 13% in the median and were mostly too high, most of all in the magnets Fe and FeSn, at 1.7 and 2.6 times the measured."}, "notes": ["BoltzTraP2 interpolated the bands from 207 irreducible k-points. The sums over the Fermi surface are at 300 K, without spin–orbit coupling. The plasma frequency is Drude's, unscreened. All electrons are taken to have one mean free path λ, which isn't calculated. Correlations that make electrons heavier are left out.", "These are the figures of the magnetic order that is given, and can change much with that order.", "The remaining notes are on the crystal's structure and ground state.", "r²SCAN can give a metal moments that are too large, or that the real one lacks, and can choose the wrong order."], "values": {"plasma_frequency_eV": 1.88, "rms_fermi_velocity_1e5_m_per_s": 3.59, "resistivity_times_mean_free_path_1e-16_ohm_m2": 53.1, "lowest_plasma_frequency_eV": 1.85, "highest_plasma_frequency_eV": 1.94, "resistivity_times_mean_free_path_along_best_axis_1e-16_ohm_m2": 49.5, "resistivity_times_mean_free_path_along_worst_axis_1e-16_ohm_m2": 55.0}, "structure": {"cell": {"a": 3.873, "c": 11.967}, "sites": [["La", "2a", 0, 0, 0], ["Mn", "2c", 0, 0.5, 0.25], ["Cu", "2d", 0, 0.5, 0.75], ["P", "4e", 0, 0, 0.3657]], "relaxed_in": "r²SCAN", "starting_structure": "a calculated one from the Alexandria database"}, "ground_state": {"method": "r²SCAN", "program": "dft", "energy_above_hull_meV_per_atom": 0, "magnetic_order": "antiferromagnetic"}, "notes_on_the_results": {"notes": ["The plasma frequency is 1.85 eV in the ab plane and 1.94 along c, with a root mean square of 1.88. On their own k-mesh, these sums have 0.19 states per eV and atom at the Fermi level.", "The resistivity times λ is 55.0 × 10⁻¹⁶ Ω m² in the ab plane and 49.5 along c, with a harmonic mean of 53.1."]}, "run_times": {"this_property": ["r²SCAN single point with band energies, 3 runs (10 atoms, 640 k-points, spin-polarised): from 22 s (bands at 80 k-points) to 55 s (bands at 207 k-points) on 16 vCPUs, summing to 1.9 min.", "BoltzTraP2, band interpolation and Boltzmann transport, 2 runs (10 atoms, 8 bands): 3 s (80 irreducible k-points) and 3 s (207 irreducible k-points) on 4 vCPUs (AMD EPYC).", "Together these used 31 vCPU-minutes."]}}